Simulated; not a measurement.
{"formula": "Ta7Ru6B8", "space_group": "P6/m", "property": "Mössbauer parameters", "of": {"nucleus": "99Ru"}, "method": {"name": "r²SCAN", "program": "dft", "known_error": "In our tests its isomer shifts missed 11 measured ones by 0.06 mm/s on average, of a range of 1.9."}, "notes": ["The parameters are for atoms at rest. Velocities are for the γ ray of 89.4 keV. The coupling is eQVzz, for the excited level's tabulated quadrupole moment Q of +231 mb (Stone, IAEA, INDC(NDS)-0833, 2021).", "The isomer shift is against Ru metal, from the density at the nucleus by a straight line that is fitted to the measured shifts of 11 sites. Four of those are complex ions, which we calculated in salts of our own choice. We haven't compared this nucleus's calculated couplings with measured ones.", "Spin–orbit coupling is left out, which can move the gradients at and beside Ta. In our tests it moved some heavy elements' by next to nothing, and Bi's in Bi₂Se₃ by over half.", "Where the asymmetry is near 1, the signs and Vzz's axis say little."], "values": {"sites": {"Ru": {"isomer_shift_mm_per_s": -0.16, "quadrupole_coupling_mm_per_s": 0.62, "Vzz_1e21_V_per_m2": 8.05, "asymmetry": 0.92, "Vzz_axis": "along c"}}}, "structure": {"cell": {"a": 9.525, "c": 3.103}, "sites": [["Ta", "1a", 0, 0, 0], ["Ta", "6j", 0.0866, 0.3626, 0], ["Ru", "6k", 0.1535, 0.6397, 0.5], ["B", "2c", "1/3", "2/3", 0], ["B", "6k", 0.0653, 0.8464, 0.5]], "relaxed_in": "r²SCAN", "starting_structure": "a calculated one from the Materials Project"}, "ground_state": {"method": "r²SCAN", "program": "dft", "energy_above_hull_meV_per_atom": 0, "magnetic_order": "none"}, "notes_on_the_results": {"notes": ["By Löwdin's projections, Ru's d orbitals hold 7.24 electrons, and dxy + dx²−y² − (dxz + dyz)/2 − dz² is +0.07, with z along the axis of Vzz. These counts move charge from anions to cations, so they compare only between sites with like neighbours, and to about 0.03 electron. A positive imbalance makes Vzz more positive, but uneven p orbitals, which aren't counted, often outweigh it."]}, "run_times": {"this_property": ["r²SCAN single point with electric field gradients, 2 runs (21 atoms): 9 s (432 k-points) and 15 s (980 k-points) on 16 vCPUs (AMD EPYC).", "r²SCAN single point (21 atoms, 432 k-points): 12 s on 16 vCPUs (AMD EPYC).", "Together these used 9.6 vCPU-minutes."]}}